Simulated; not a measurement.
{"formula": "CaPdSn", "space_group": "Pnma", "property": "relaxed structure and formation energy", "method": {"name": "r²SCAN", "program": "dft", "known_error": "On alloys and other crystals with few anions or none in our tests, it missed measured formation enthalpies by 0.05 eV per atom and volumes by 1.5% on average. Its competing phases and elements may have used one too. Put on one zero, their energies agreed within 0.13 meV per atom in nine of ten, but about one magnetic run in fifty ended in another state."}, "notes": ["A learned potential took the relaxation's first steps, and DFT finished it. No distortion of lower symmetry was looked for, except any that an order of spins or orbitals brings, so the crystal may be unstable against one.", "The values with spin–orbit coupling rest on a further run, with no atom moved. All the others leave it out.", "The hull is built from a list of measured and predicted phases of these elements, in the same method. Most of those were relaxed by a learned potential and then loosely by DFT, which in a few left the potential's cell as it was.", "In our tests the cohesive energies of 22 transition metals missed by 0.4 eV per atom on average, and a compound carries its elements' errors in proportion.", "The states at the Fermi level are averaged over about 0.1 eV.", "r²SCAN puts grey tin, the reference for Sn, about 0.1 eV per atom too far below white tin, the metal (against the real difference in Mehl et al., arXiv:2010.07168). So a metal's formation energy can be about 0.1 eV too high for each Sn atom, as our fit to measured intermetallics also finds, with a wide scatter. That changes its energy above the hull only where elemental Sn is a competing phase."], "values": {"formation_energy_eV_per_atom": -0.844, "energy_above_hull_meV_per_atom": 0, "cohesive_energy_eV_per_atom": 3.99, "band_gap_eV": 0.0, "states_at_fermi_level_per_eV_per_atom": 0.37, "unenhanced_sommerfeld_coefficient_mJ_per_K2_per_mol_of_atoms": 0.88, "density_g_per_cm3": 6.48, "volume_Å3_per_atom": 22.66, "magnetic_order": "none", "formation_energy_with_spin_orbit_eV_per_atom": -0.841, "band_gap_with_spin_orbit_eV": 0.0, "states_at_fermi_level_with_spin_orbit_per_eV_per_atom": 0.38, "dimensions_of_bonding": 3, "is_polar": false, "nearest_neighbours_Å": {"Pd–Sn": 2.72, "Ca–Pd": 3.08}, "neighbours": {"Ca": "6 Pd at 3.08 to 3.70 Å, 6 Sn at 3.27 to 3.38 Å and 4 Ca (2 at 3.80 and 2 at 3.81 Å)", "Pd": "4 Sn (1 at 2.72, 2 at 2.73 and 1 at 2.78 Å) and 5 Ca (1 at 3.08, 2 at 3.17 and 2 at 3.33 Å)", "Sn": "4 Pd (1 at 2.72, 2 at 2.73 and 1 at 2.78 Å) and 6 Ca at 3.27 to 3.38 Å"}, "shortest_distances_of_other_pairs_Å": {"Sn–Sn": 3.61}, "lowest_mixture_of_other_formulas": [{"formula": "Ca5Pd6Sn6", "space_group": "Im-3m", "share_of_atoms": 0.515, "formation_energy_eV_per_atom": -0.781, "structure_is_by_analogy": true}, {"formula": "Ca4Pd4Sn3", "space_group": "C2/c", "share_of_atoms": 0.333, "formation_energy_eV_per_atom": -0.834, "structure_is_by_analogy": true}, {"formula": "Ca2PdSn2", "space_group": "C2/m", "share_of_atoms": 0.151, "formation_energy_eV_per_atom": -0.804, "structure_is_from": "OQMD"}], "energy_above_that_mixture_meV_per_atom": -42}, "structure": {"cell": {"a": 7.36, "b": 4.637, "c": 7.967}, "sites": [["Ca", "4c", 0.0192, 0.25, 0.1884], ["Pd", "4c", 0.2933, 0.25, 0.8961], ["Sn", "4c", 0.1699, 0.25, 0.575]], "relaxed_in": "r²SCAN", "before_relaxation": {"source": "a calculated one from the Materials Project", "space_group": "Pnma", "cell": {"a": 7.359, "b": 4.637, "c": 7.989}, "sites": [["Ca", "4c", 0.0205, 0.25, 0.1869], ["Pd", "4c", 0.2917, 0.25, 0.8928], ["Sn", "4c", 0.1677, 0.25, 0.5731]]}}, "notes_on_the_results": {"notes": ["The formation energy is relative to fcc Ca, fcc Pd (ferromagnetic in r²SCAN, unlike the real metal; the moments lower it by about 10 meV per atom) and grey Sn.", "Learned potentials relaxed some other structures of this formula and put them higher, and DFT didn't calculate them, so one may still be lower. The nearest are in space groups P-62m and P2_1/c, and are estimated to lie about 35 and 60 meV per atom higher.", "The relaxed crystal is itself among the listed phases, one from the Materials Project, and the Materials Project or the COD lists a sample in its space group.", "No lower state came from starting with parallel spins."]}, "run_times": {"relaxation_and_ground_state": ["r²SCAN single point, 5 runs (12 atoms): from 9 s (128 k-points, light settings) to 27 s (320 k-points) on 4 vCPUs (AMD EPYC), summing to 96 s.", "r²SCAN relaxation (12 atoms, 144 k-points, 5 steps): 13 s on 16 vCPUs (AMD EPYC).", "r²SCAN single point with band energies (12 atoms, 168 k-points, bands at 141 k-points): 16 s on 16 vCPUs (AMD EPYC).", "r²SCAN single point with density of states (12 atoms, 72 k-points, 576-point k-mesh for the density of states): 10 s on 16 vCPUs (AMD EPYC).", "r²SCAN+SOC single point with density of states (12 atoms, 72 k-points, 576-point k-mesh for the density of states): 39 s on 16 vCPUs (AMD EPYC).", "Together these used 27 vCPU-minutes."]}}